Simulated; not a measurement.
{"formula": "Tl3AgNp2S6", "space_group": "C2/m", "property": "magnetic ground state among collinear orders", "method": {"name": "r²SCAN+rVV10", "program": "dft", "known_error": "On compounds of Ce, Yb and the actinides in our tests, it told rightly whether a magnet has a net moment or is an antiferromagnet in 29 of 41, and gave moments to 30 of 43 that have no magnetic order."}, "notes": ["The moments are spins alone, and a site's is that within a sphere whose radius is about 0.4 of its atom's shortest bond.", "A label such as S2 counts that element's sites, in the structure's order.", "The values with spin–orbit coupling rest on a further run, with no atom moved and the spins started along c. All the others leave it out. A small change in an actinide's spin doesn't show that the coupling matters little.", "A partly filled 5f shell has several states in r²SCAN, and a calculation can end in one that is up to 0.1 eV per atom above the lowest, with another gap and another ranking of the magnetic orders.", "The moments on neptunium are the spins alone, without the orbital moment, which opposes the spin and is usually as large or larger. The real moments on neptunium, and their order, may be quite different, or they may vanish.", "The fillings of the 5f orbitals in these states weren't compared, so some of the difference between them may not be a coupling of the spins.", "r²SCAN puts the filled 5f levels of neptunium too high and the empty ones too low, so the real gap may be much wider than r²SCAN's."], "caution": "Some of these results are doubtful; see the notes after them.", "structure": {"cell": {"a": 6.846, "b": 11.968, "c": 7.778, "beta": 106.5}, "sites": [["Tl", "2a", 0, 0, 0], ["Tl", "4g", 0, 0.3423, 0], ["Ag", "2d", 0, 0.5, 0.5], ["Np", "4h", 0, 0.1672, 0.5], ["S", "4i", 0.2195, 0, 0.6931], ["S", "8j", 0.2461, 0.3217, 0.7088]], "relaxed_in": "r²SCAN+rVV10", "starting_structure": "a calculated one from the Alexandria database"}, "values": {"magnetic_order": "antiferromagnetic", "kind_of_order_is_decided_in_this_method": true, "net_moment_μB_per_formula_unit": 0.0, "site_moments_μB": {"Np": [2.93, -2.93], "S2": [0.05, -0.05, 0.0]}, "with_spin_orbit": {"sizes_of_spin_moments_μB": {"Np": 2.77}}, "without_it_on_the_same_k_points": {"sizes_of_spin_moments_μB": {"Np": 2.93}}, "list_of_orders": [{"order": "the ground state's order (spins opposed in half of the Np–Np pairs at 3.94 Å, all at 3.98 Å and none at 7.79 Å)", "energy_meV_per_magnetic_atom": -142}, {"order": "spins opposed in half of the Np–Np pairs at 3.94 Å, all at 3.98 Å and all at 7.79 Å", "energy_meV_per_magnetic_atom": -141}, {"order": "spins opposed in all of the Np–Np pairs at 3.94 Å, all at 3.98 Å and none at 7.79 Å", "energy_meV_per_magnetic_atom": -137}, {"order": "spins opposed in all of the Np–Np pairs at 3.94 Å, all at 3.98 Å and all at 7.79 Å", "energy_meV_per_magnetic_atom": -137}, {"order": "parallel spins", "energy_meV_per_magnetic_atom": 0}]}, "ground_state": {"method": "r²SCAN+rVV10", "program": "dft", "energy_above_hull_meV_per_atom": 25}, "notes_on_the_results": {"notes": ["By their coarse meshes of k-points, the list's energies can be several meV off.", "Spins are opposed in half of the Np–Np pairs at 3.96 Å and in all at 4.00 Å. The spins form (110) layers 1.9 to 3.8 Å apart, two up and two down.", "This is the lowest state found from 12 collinear starts. The list's distances and energies, per Np, are from rougher runs with fewer k-points, on the structure relaxed from parallel spins. With the two compared states relaxed and with the full k-points, this state lies 143 meV per Np below parallel spins. The list leaves out further states, from −10.4 up. In the list, the state at 0 is a metal."]}}